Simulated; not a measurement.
{"series": "Responses to fields and strains: Fluorite oxides with 4 Dy on cation sites and 2 anion vacancies, in a cell of 32 formula units, stress-free", "what_changes": "the host", "about": "These values are gathered from the members' own records, and the series may have further members that aren't given here. A pair of members is compared in the methods that have both. The methods disagree on it if two put it in opposite orders, each by more than any stated margin, and it's otherwise too close to tell if one is within that margin. Signs are counted likewise. A percentage is null where the mean size is within the margin. Agreement between methods doesn't show that they're right.", "quantities": [{"quantity": "the polar phase's mean static permittivity", "methods_and_checks": ["DFT, for one domain at 0 K, from structures that the learned potential PET-MAD proposed. Each functional has its own relaxations. Against measurements, the static permittivity of stress-free cells in r²SCAN+rVV10 had errors of −31 to +145% (8 values) in HfO2 and its alloys and −11 to +27% (6 values) in ZrO2 and its alloys."], "members": [{"member": "Hf0.5Zr0.5O2", "r²SCAN+rVV10": 24.1, "r²SCAN": 24.7, "PBEsol": 25.8, "LDA": 24.8, "HSE06": 24.1}, {"member": "HfO2", "r²SCAN+rVV10": 22.0, "r²SCAN": 22.3, "PBEsol": 23.6, "LDA": 22.6, "HSE06": 21.7}, {"member": "ZrO2", "note": "Its own record lists a doubt. Of two searches for the stress-free polar phase, before any neutral vacancy was added, the less distorted cell was kept, which lay 15% of the way to another phase or variant. The other, at 28%, was 19 meV per formula unit lower in r²SCAN+rVV10.", "r²SCAN+rVV10": 25.9, "r²SCAN": 26.2, "PBEsol": 26.9, "LDA": 28.0, "HSE06": 25.2}], "agreement": {"margin": 0.3, "all methods": {"on_each_member's_sign": {"agree": 3, "disagree": 0}, "on_each_pair's_order": {"agree": 3, "disagree": 0}}, "r²SCAN against r²SCAN+rVV10": {"on_each_member's_sign": {"agree": 3, "disagree": 0}, "on_each_pair's_order": {"agree": 3, "disagree": 0}, "mean_difference": 0.4, "mean_absolute_difference_as_percent_of_the_mean_size": 1.7, "mean_absolute_difference_in_changes_between_members_as_percent_of_their_mean_size": 7.7}, "PBEsol against r²SCAN+rVV10": {"on_each_member's_sign": {"agree": 3, "disagree": 0}, "on_each_pair's_order": {"agree": 3, "disagree": 0}, "mean_difference": 1.43, "mean_absolute_difference_as_percent_of_the_mean_size": 6.0, "mean_absolute_difference_in_changes_between_members_as_percent_of_their_mean_size": 17.9}, "LDA against r²SCAN+rVV10": {"on_each_member's_sign": {"agree": 3, "disagree": 0}, "on_each_pair's_order": {"agree": 3, "disagree": 0}, "mean_difference": 1.13, "mean_absolute_difference_as_percent_of_the_mean_size": 4.7, "mean_absolute_difference_in_changes_between_members_as_percent_of_their_mean_size": 38.5}, "HSE06 against r²SCAN+rVV10": {"on_each_member's_sign": {"agree": 3, "disagree": 0}, "on_each_pair's_order": {"agree": 3, "disagree": 0}, "mean_difference": -0.333, "mean_absolute_difference_as_percent_of_the_mean_size": 1.4, "mean_absolute_difference_in_changes_between_members_as_percent_of_their_mean_size": 17.9}}}, {"quantity": "the polar phase's e33, in C/m²", "methods_and_checks": ["DFT, for one domain at 0 K, from structures that the learned potential PET-MAD proposed. Each functional has its own relaxations. Signs are for an axis along the polarisation, as counted from the fluorite structure. This quantity wasn't checked against measurements in HfO2 or ZrO2."], "members": [{"member": "Hf0.5Zr0.5O2", "r²SCAN": -0.59, "PBEsol": -0.65, "LDA": -0.83, "HSE06": -0.5}, {"member": "HfO2", "r²SCAN": -0.71, "PBEsol": -0.65, "LDA": -0.82, "HSE06": -0.65}, {"member": "ZrO2", "note": "Its own record lists a doubt. Of two searches for the stress-free polar phase, before any neutral vacancy was added, the less distorted cell was kept, which lay 15% of the way to another phase or variant. The other, at 28%, was 19 meV per formula unit lower in r²SCAN+rVV10.", "r²SCAN": -0.9, "PBEsol": -1.02, "LDA": -1.09, "HSE06": -0.79}]}, {"quantity": "the polar phase's d33 with its plane clamped, in pm/V", "methods_and_checks": ["DFT, for one domain at 0 K, from structures that the learned potential PET-MAD proposed. Each functional has its own relaxations. Signs are for an axis along the polarisation, as counted from the fluorite structure. This quantity wasn't checked against measurements in HfO2 or ZrO2."], "members": [{"member": "Hf0.5Zr0.5O2", "r²SCAN": -1.37, "PBEsol": -1.58, "LDA": -2.01, "HSE06": -1.09}, {"member": "HfO2", "r²SCAN": -1.7, "PBEsol": -1.41, "LDA": -1.92, "HSE06": -1.48}, {"member": "ZrO2", "note": "Its own record lists a doubt. Of two searches for the stress-free polar phase, before any neutral vacancy was added, the less distorted cell was kept, which lay 15% of the way to another phase or variant. The other, at 28%, was 19 meV per formula unit lower in r²SCAN+rVV10.", "r²SCAN": -2.39, "PBEsol": -2.82, "LDA": -2.8, "HSE06": -2.06}]}, {"quantity": "the tetragonal phase's mean static permittivity", "methods_and_checks": ["DFT, for one domain at 0 K, from structures that the learned potential PET-MAD proposed. Each functional has its own relaxations. Against measurements, the static permittivity of stress-free cells in r²SCAN+rVV10 had errors of −31 to +145% (8 values) in HfO2 and its alloys and −11 to +27% (6 values) in ZrO2 and its alloys."], "members": [{"member": "Hf0.5Zr0.5O2", "note": "In r²SCAN+rVV10 it's nearer to the cubic phase than to the tetragonal one. In every method the tetragonal cell has distorted with the cell's own period, and only 62% of the Hf and Zr that could have eight bonds keep them. That can halve its permittivity.", "r²SCAN+rVV10": 29.7, "r²SCAN": 34.1, "PBEsol": 31.8, "LDA": 28.1, "HSE06": 30.2}, {"member": "HfO2", "note": "In every method the tetragonal cell has distorted with the cell's own period, and only 43 to 71% of the Hf and Zr that could have eight bonds keep them. That can halve its permittivity. In r²SCAN+rVV10 the tetragonal cell would deform if it were wholly free, so its permittivity is only that of a held cell. The other methods weren't tested for that.", "PBEsol": 30.8, "LDA": 31.9, "HSE06": 37.1}, {"member": "ZrO2", "note": "In HSE06 the tetragonal cell has distorted with the cell's own period, and only 76% of the Hf and Zr that could have eight bonds keep them. That can halve its permittivity. The other methods are in a less distorted form.", "r²SCAN+rVV10": 35.3, "r²SCAN": 35.7, "PBEsol": 38.4, "LDA": 32.9, "HSE06": 34.1}]}, {"quantity": "the monoclinic phase's mean static permittivity", "methods_and_checks": ["DFT, for one domain at 0 K, from structures that the learned potential PET-MAD proposed. Each functional has its own relaxations. Against measurements, the static permittivity of stress-free cells in r²SCAN+rVV10 had errors of −31 to +145% (8 values) in HfO2 and its alloys and −11 to +27% (6 values) in ZrO2 and its alloys."], "members": [{"member": "Hf0.5Zr0.5O2", "r²SCAN+rVV10": 18.2, "r²SCAN": 18.7, "PBEsol": 19.1, "LDA": 18.1, "HSE06": 18.0}, {"member": "HfO2", "r²SCAN+rVV10": 17.2, "r²SCAN": 17.6, "PBEsol": 18.1, "LDA": 17.2, "HSE06": 16.9}, {"member": "ZrO2", "r²SCAN+rVV10": 19.4, "r²SCAN": 19.9, "PBEsol": 20.3, "LDA": 19.1, "HSE06": 19.2}], "agreement": {"margin": 0.2, "all methods": {"on_each_member's_sign": {"agree": 3, "disagree": 0}, "on_each_pair's_order": {"agree": 3, "disagree": 0}}, "r²SCAN against r²SCAN+rVV10": {"on_each_member's_sign": {"agree": 3, "disagree": 0}, "on_each_pair's_order": {"agree": 3, "disagree": 0}, "mean_difference": 0.467, "mean_absolute_difference_as_percent_of_the_mean_size": 2.6, "mean_absolute_difference_in_changes_between_members_as_percent_of_their_mean_size": 4.5}, "PBEsol against r²SCAN+rVV10": {"on_each_member's_sign": {"agree": 3, "disagree": 0}, "on_each_pair's_order": {"agree": 3, "disagree": 0}, "mean_difference": 0.9, "mean_absolute_difference_as_percent_of_the_mean_size": 4.9, "mean_absolute_difference_in_changes_between_members_as_percent_of_their_mean_size": 0.0}, "LDA against r²SCAN+rVV10": {"on_each_member's_sign": {"agree": 3, "disagree": 0}, "on_each_pair's_order": {"agree": 3, "disagree": 0}, "mean_difference": -0.133, "mean_absolute_difference_as_percent_of_the_mean_size": 0.7, "mean_absolute_difference_in_changes_between_members_as_percent_of_their_mean_size": 13.6}, "HSE06 against r²SCAN+rVV10": {"on_each_member's_sign": {"agree": 3, "disagree": 0}, "on_each_pair's_order": {"agree": 3, "disagree": 0}, "mean_difference": -0.233, "mean_absolute_difference_as_percent_of_the_mean_size": 1.3, "mean_absolute_difference_in_changes_between_members_as_percent_of_their_mean_size": 4.5}}}]}